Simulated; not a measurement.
{"formula": "Tl2PdI2Cl4", "space_group": "C2/m", "property": "band gap", "method": {"name": "HSE06, without phonons or spin–orbit coupling, but for the values that name the coupling", "program": "dft", "known_error": "We have no test on such crystals, and in our tests on nine compounds of Pd, Pt or Ir without moments, none an oxide, fluoride or chloride, HSE06 missed the measured gap by 0.3 eV on average, either way."}, "notes": ["HSE06's band edges were sought on its k-mesh, at points where the ground state's bands lie at or near their edges, and where its own levels pointed to a narrower gap. So a place that symmetry doesn't fix is usually taken from those bands, and is only rough.", "The change that spin–orbit coupling makes to the gap is from HSE06 made self-consistent with it.", "In our tests on five halides of Tl or Pb, HSE06's gap with the coupling was 0.4 to 1.0 eV narrower than the measured one.", "Coordinates of k are in the reciprocal axes of the conventional cell."], "caution": "The crystal's structure or ground state is in some doubt; see the notes after the results.", "values": {"band_gap_eV": 1.16, "gap_type": "indirect, but nearly direct", "valence_top_at": "near k = (0, 0.57, 0)", "conduction_bottom_at": "zone-boundary point k = (1, 0, −1)", "least_direct_gap_eV": 1.18, "least_direct_gap_at": "zone-boundary point k = (1, 0, −1)", "band_gap_with_spin_orbit_eV": 1.09, "gap_type_with_spin_orbit": "indirect", "least_direct_gap_with_spin_orbit_eV": 1.15}, "structure": {"cell": {"a": 11.119, "b": 7.118, "c": 8.761, "beta": 129.89}, "sites": [["Tl", "4i", 0.2543, 0, 0.7687], ["Pd", "2a", 0, 0, 0], ["I", "4i", 0.3335, 0, 0.3678], ["Cl", "8j", 0.0362, 0.2315, 0.8475]], "relaxed_in": "r²SCAN+rVV10", "starting_structure": "a calculated one, made by putting other elements into a structure from the Materials Project or the Crystallography Open Database and relaxing it with the learned potential PET-OMat"}, "ground_state": {"method": "r²SCAN+rVV10", "program": "dft", "energy_above_hull_meV_per_atom": 15, "band_gap_eV": 0.59, "band_gap_with_spin_orbit_eV": 0.52, "magnetic_order": "none"}, "notes_on_the_results": {"notes": ["The coupling changes the ground state's gap by at most a third, and on average narrows its direct gaps by under a third of the least one, so the bands are taken not to be inverted by it.", "The remaining notes are on the crystal's structure and ground state.", "The crystal's relaxation moved far from the starting structure."]}, "run_times": {"this_property": ["HSE06 single point with band energies, 3 runs (9 atoms): from 13 s (3×3×3 k-mesh, bands at 4 k-points) to 28 s (63 k-points, bands at 4 k-points) on 16 vCPUs (Intel Xeon), summing to 57 s.", "HSE06+SOC single point with band energies (9 atoms, 36 k-points, bands at 1 k-point): 1.8 min on 16 vCPUs (Intel Xeon).", "Together these used 43 vCPU-minutes."]}}